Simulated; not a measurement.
{"material": "Re(0001) on ZrO₂(101) (tetragonal zirconia structure)", "family": "metal films on oxides and halides", "design": {"metal": "Re(0001)", "substrate": "t-ZrO2(101)"}, "interface": "Re(0001) on ZrO₂(101) (tetragonal zirconia structure)", "metal_structure": "hcp", "model": "A clean film on a clean face, at 0 K. It is strained to a common cell with at least six of its atoms to a layer, and never to a smaller one or a multiple of that, even where the two lattices match, so it usually meets the face at many different sites. The work of adhesion is the work to part them, or twice the metal's surface energy if that is less. The contact angle follows from it by the Young–Dupré equation.", "method": "r²SCAN+rVV10 with PAW at 450 eV, in the DFT code. The learned potential PET-MAD searched for the face's reconstruction and the film's placing, and DFT relaxed the lowest that it found, with the ceramic's lower half held and the film's outer layers rigid. There is no dipole correction. Each material's crystal and surface energy, and an insulator's band edges, were calculated once beforehand, and aren't among this design's timed runs.", "check_against_measurements": {"summary": "The work of adhesion was compared with published wetting, mostly read at second hand (Harding 1970, Ogino 1973, Li 1992, Gladkikh 2015, and others). Nearly all is of liquid drops, whose works were divided by 0.78, the median ratio of the liquids' measured tensions to the calculated surface energies. On 46 pairs, changes were 0.73 J/m² off, against 0.84 for predicting none, but changes of substrate alone were no better than predicting none, and Fe, Co and Ni on silica came out about 1 J/m² too low. So the least change is supported only for a change of metal. A single contact angle, fitted to all pairs, does better, at 0.60. Pairs that reacted in the laboratory were left out, though some are allowed here, such as Ti on MgO. The angle was not scored, and the height and the barrier are unchecked. Three pairs that were found later, on Y₂O₃ and BaTiO₃, were missed by 0.4 to 0.6 J/m², and leave those figures nearly as they are. Only 16 of the listed crystals were compared, so the rest are unchecked, as are films of Sb, Bi and compounds.", "properties": {"work of adhesion": {"bar": "missed, with an error in a change of 0.73 J/m² where at most 0.45 was allowed, and 73% of signs right where 80% were needed", "least_change_taken_as_resolved": "0.8 J/m²"}}, "failed": {"a work of adhesion's change between two substrates": "an error in a change of 0.68 J/m², against a bar of 0.45 and 0.60 for predicting no change"}}, "work_of_adhesion_J_per_m2": 1.55, "work_to_part_J_per_m2": 1.55, "work_to_part_before_sides_relax_J_per_m2": 2.04, "work_to_part_by_PET_MAD_J_per_m2": 1.42, "given_back_as_sides_relax_J_per_m2": {"film": 0.14, "ceramic": 0.35}, "contact_angle_degrees": 121, "metal_surface_energy_J_per_m2": 3.21, "ceramic_surface_energy_mean_of_both_faces_J_per_m2": 1.48, "first_layer_above_highest_ceramic_atom_angstrom": 1.64, "first_layer_to_nearest_ceramic_atom": {"Re–O": {"least_angstrom": 2.2, "mean_angstrom": 2.39, "film_atoms": 7, "film_atoms_near_the_least": 6, "near_means_within_angstrom": 0.35}, "Re–Zr": {"least_angstrom": 2.93, "mean_angstrom": 3.17, "film_atoms": 7, "film_atoms_near_the_least": 6, "near_means_within_angstrom": 0.35}}, "in_the_top_angstrom_of_a_cell_of_the_bare_face": "2 O and 2 Zr", "area_angstrom2": 45.4, "film_principal_strains": [0.0023, -0.0131], "angle_as_laid_between_film_shortest_in_plane_bond_and_face_shortest_repeat_degrees": 19.4, "k_mesh": [4, 4, 1], "electron_barrier_with_HSE06_edges_eV": 1.71, "ceramic_HSE06_gap_on_its_mesh_eV": 5.71, "barrier_range_over_the_middle_atoms_eV": 0.4, "barrier_definition": "The bulk's HSE06 conduction edge, lined up on the electrostatic potential at the slab's middle atoms, less the slab's r²SCAN+rVV10 Fermi level. The range is the span of those atoms' line-ups. That span is between single sites of a thin, relaxed slab, and isn't the mean's error. In 173 test designs the innermost atoms alone moved the mean by at most about 0.25 eV.", "bulk_HSE06_and_r2SCAN_edges_seconds_on_16_CPUs": 43, "structure_relaxed_by_PET_MAD": {"cell_angstrom": [[0.0, -7.187, 0.0], [6.321, -3.593, 0.0], [0.0, 0.0, 27.298]], "elements": ["O", "O", "O", "O", "Zr", "Zr", "Zr", "Zr", "O", "O", "O", "O", "O", "O", "O", "O", "Zr", "Zr", "Zr", "Zr", "O", "O", "O", "O", "O", "O", "O", "O", "Zr", "Zr", "Zr", "Zr", "O", "O", "O", "O", "Re", "Re", "Re", "Re", "Re", "Re", "Re", "Re", "Re", "Re", "Re", "Re", "Re", "Re", "Re", "Re", "Re", "Re", "Re", "Re", "Re", "Re", "Re", "Re", "Re", "Re", "Re", "Re"], "positions_angstrom": [[5.3, -5.202, 5.5], [5.3, -8.796, 5.5], [1.806, -7.143, 5.751], [1.806, -3.549, 5.751], [0.832, -5.314, 6.36], [0.832, -1.721, 6.36], [4.074, -7.261, 6.455], [4.074, -3.668, 6.455], [3.239, -5.397, 7.049], [3.239, -8.99, 7.049], [5.955, -7.078, 7.276], [5.955, -3.484, 7.276], [1.065, -5.293, 8.438], [1.065, -1.7, 8.438], [3.822, -7.187, 8.737], [3.822, -3.594, 8.737], [2.968, -5.39, 9.327], [2.968, -1.797, 9.327], [6.129, -7.187, 9.327], [6.129, -3.594, 9.327], [5.264, -5.353, 9.968], [5.263, -9.001, 9.972], [1.681, -7.106, 10.174], [1.712, -3.516, 10.248], [3.153, -5.496, 11.451], [3.145, -8.737, 11.442], [5.738, -7.186, 11.662], [5.992, -3.58, 11.738], [5.07, -5.366, 12.303], [5.053, -9.017, 12.306], [1.851, -7.16, 12.22], [1.871, -3.574, 12.315], [1.012, -5.334, 12.87], [0.894, -1.857, 12.841], [3.724, -7.128, 13.525], [3.771, -3.458, 13.013], [4.991, -8.097, 15.125], [5.944, -10.712, 15.268], [8.723, -11.201, 15.234], [6.91, -13.17, 15.021], [9.627, -13.851, 15.122], [7.647, -15.862, 15.072], [4.138, -12.806, 15.132], [9.881, -12.256, 17.314], [4.424, -11.202, 17.334], [7.15, -11.746, 17.336], [5.369, -13.757, 17.263], [8.048, -14.278, 17.213], [6.267, -9.136, 17.325], [8.93, -16.832, 17.302], [5.041, -8.13, 19.573], [5.944, -10.697, 19.573], [8.653, -11.21, 19.573], [6.847, -13.263, 19.573], [9.556, -13.777, 19.573], [7.75, -15.83, 19.573], [4.138, -12.75, 19.573], [9.858, -12.237, 21.798], [4.439, -11.21, 21.798], [7.148, -11.723, 21.798], [5.342, -13.777, 21.798], [8.052, -14.29, 21.798], [6.246, -9.157, 21.798], [8.954, -16.857, 21.798]]}, "structure_relaxed_by_DFT": {"cell_angstrom": [[0.0, -7.187, 0.0], [6.321, -3.593, 0.0], [0.0, 0.0, 27.298]], "elements": ["O", "O", "O", "O", "Zr", "Zr", "Zr", "Zr", "O", "O", "O", "O", "O", "O", "O", "O", "Zr", "Zr", "Zr", "Zr", "O", "O", "O", "O", "O", "O", "O", "O", "Zr", "Zr", "Zr", "Zr", "O", "O", "O", "O", "Re", "Re", "Re", "Re", "Re", "Re", "Re", "Re", "Re", "Re", "Re", "Re", "Re", "Re", "Re", "Re", "Re", "Re", "Re", "Re", "Re", "Re", "Re", "Re", "Re", "Re", "Re", "Re"], "positions_angstrom": [[5.3, -5.202, 5.5], [5.3, -8.796, 5.5], [1.806, -7.143, 5.751], [1.806, -3.549, 5.751], [0.832, -5.314, 6.36], [0.832, -1.721, 6.36], [4.074, -7.261, 6.455], [4.074, -3.668, 6.455], [3.239, -5.397, 7.049], [3.239, -8.99, 7.049], [5.955, -7.078, 7.276], [5.955, -3.484, 7.276], [1.065, -5.293, 8.438], [1.065, -1.7, 8.438], [3.822, -7.187, 8.737], [3.822, -3.594, 8.737], [2.968, -5.39, 9.327], [2.968, -1.797, 9.327], [6.129, -7.187, 9.327], [6.129, -3.594, 9.327], [5.262, -5.352, 9.922], [5.254, -9.003, 9.921], [1.676, -7.104, 10.166], [1.719, -3.524, 10.219], [3.163, -5.488, 11.432], [3.148, -8.734, 11.422], [5.746, -7.186, 11.625], [5.98, -3.581, 11.75], [5.065, -5.379, 12.331], [5.053, -9.005, 12.32], [1.859, -7.165, 12.217], [1.877, -3.58, 12.285], [1.024, -5.336, 12.843], [0.899, -1.868, 12.816], [3.742, -7.108, 13.496], [3.757, -3.443, 12.983], [5.004, -8.119, 15.114], [5.942, -10.718, 15.244], [8.714, -11.202, 15.221], [6.926, -13.184, 15.028], [9.632, -13.864, 15.111], [7.66, -15.866, 15.076], [4.151, -12.807, 15.15], [9.87, -12.254, 17.266], [4.427, -11.21, 17.28], [7.158, -11.754, 17.281], [5.37, -13.777, 17.219], [8.054, -14.296, 17.19], [6.265, -9.145, 17.264], [8.946, -16.847, 17.264], [5.043, -8.145, 19.556], [5.946, -10.712, 19.556], [8.655, -11.225, 19.556], [6.849, -13.279, 19.556], [9.558, -13.792, 19.556], [7.752, -15.846, 19.556], [4.14, -12.765, 19.556], [9.859, -12.252, 21.78], [4.441, -11.225, 21.78], [7.15, -11.739, 21.78], [5.344, -13.792, 21.78], [8.053, -14.305, 21.78], [6.247, -9.172, 21.78], [8.956, -16.872, 21.78]]}, "notes_on_the_results": {"warnings": ["The ceramic's top, from which the height is taken, is at its highest O, and 0.35 Å above the bare face's. Of the atoms in its outer 1 Å, 1 of 4 O has risen by 0.35 Å, 2 of 4 Zr have risen by 0.13 to 0.14 Å and 1 of 4 O has sunk by 0.16 Å. The rest have kept their heights within 0.1 Å."]}, "run_times": ["search of a film's placings with PET-MAD (64 atoms): 55 s on 16 vCPUs (AMD EPYC).", "r²SCAN+rVV10 relaxation of a slab, 5 runs (28 to 64 atoms): 45 to 179 s each on 16 vCPUs (AMD EPYC, Intel Xeon).", "r²SCAN+rVV10 levels of a slab (64 atoms): 46 s on 16 vCPUs (Intel Xeon)."]}